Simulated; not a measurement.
{"formula": "Ca5Si2O8(SO4)", "space_group": "Pnma", "property": "band gap under pressure", "method": {"name": "r²SCAN, from cells of slightly less and more volume with the shape and atoms relaxed, at 0 K", "program": "dft", "known_error": "In our tests of r²SCAN on nine mostly stiff crystals without moments, the gap's dE/d ln V was on average 1.0 eV from the measured one and its dE/dP 7 meV per GPa, though a soft crystal's error per GPa can be many times that."}, "notes": ["The remaining notes are on the crystal's structure and ground state.", "The gap in r²SCAN is typically 20 to 30% too narrow, by our tests."], "structure": {"cell": {"a": 6.834, "b": 15.364, "c": 10.167}, "sites": [["Ca", "4c", 0.0482, 0.25, 0.1896], ["Ca", "8d", 0.1366, 0.5867, 0.5678], ["Ca", "8d", 0.144, 0.5963, 0.1589], ["Si", "8d", 0.1534, 0.5747, 0.8668], ["S", "4c", 0.0183, 0.25, 0.587], ["O", "4c", 0.2334, 0.25, 0.6015], ["O", "4c", 0.4556, 0.25, 0.0528], ["O", "8d", 0.0322, 0.1098, 0.0451], ["O", "8d", 0.0625, 0.6704, 0.3516], ["O", "8d", 0.1112, 0.0085, 0.7695], ["O", "8d", 0.1812, 0.0503, 0.4764], ["O", "8d", 0.2144, 0.6543, 0.7691]], "relaxed_in": "r²SCAN", "starting_structure": "a measured one from the Crystallography Open Database"}, "values": {"gap_slope_with_pressure_meV_per_GPa": 58.8, "gap_slope_with_log_volume_eV": -4.55, "least_direct_gap_slope_with_log_volume_eV": -4.81, "hydrostatic_bulk_modulus_GPa": 77.4}, "ground_state": {"method": "r²SCAN", "program": "dft", "energy_above_hull_meV_per_atom": 2, "band_gap_eV": 5.12, "magnetic_order": "none"}, "notes_on_the_results": {"notes": ["With 2% less and more volume (steps of 0.02 in ln V), and the shape and atoms relaxed, the pressure changes by +1.59 and −1.50 GPa, which is a bulk modulus of 77.4 GPa. Each 1% of volume changes a by 0.55%, b by 0.20% and c by 0.25%.", "The r²SCAN gap changes by +90 meV when squeezed and by −92 meV when stretched, so dE/d ln V is −4.55 eV and dE/dP is 58.8 meV per GPa.", "The least direct gap changes by +95 meV when squeezed and by −97 meV when stretched, so its dE/d ln V is −4.81 eV and its dE/dP is 62.2 meV per GPa."]}, "run_times": {"this_property": ["r²SCAN relaxation in a fixed cell, 8 runs (80 atoms, 36 k-points): from 41 s (4 steps) to 2.2 min (6 steps) on 16 vCPUs, summing to 12 min.", "r²SCAN single point with band energies, 3 runs (80 atoms, 12 k-points, bands at 42 k-points): 44 s to 2.0 min each on 16 vCPUs, summing to 3.9 min.", "Together these used 4.2 vCPU-hours."]}}